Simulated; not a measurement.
{"formula": "CsCdAsBr6", "space_group": "P312", "property": "band gap", "method": {"name": "HSE06, without phonons or spin–orbit coupling, but for the values that name the coupling", "program": "dft", "known_error": "In our tests on 150 semiconductors to which it gave 1 to 4 eV, HSE06 missed the measured gap by 0.3 eV on average, and was up to about 1 eV too narrow in ionic ones."}, "notes": ["HSE06's band edges were sought on its k-mesh, at points where the ground state's bands lie at or near their edges, and where its own levels pointed to a narrower gap. So a place that symmetry doesn't fix is usually taken from those bands, and is only rough.", "The change that spin–orbit coupling makes to the gap is from HSE06 made self-consistent with it.", "In our tests on 16 gaps under 4 eV, HSE06 with the coupling was 0.2 eV narrower than measured on average, and it can be 1 eV narrower in an ionic crystal.", "Coordinates of k are in the reciprocal axes of the conventional cell."], "structure": {"cell": {"a": 6.947, "c": 8.138}, "sites": [["Cs", "1a", 0, 0, 0], ["Cd", "1d", "1/3", "2/3", 0.5], ["As", "1f", "2/3", "1/3", 0.5], ["Br", "6l", 0.3693, 0.0117, 0.6917]], "relaxed_in": "r²SCAN+rVV10", "starting_structure": "a calculated one from the Alexandria database"}, "values": {"band_gap_eV": 3.93, "gap_type": "indirect", "valence_top_at": "near k = (0.2, 0, 0.5)", "conduction_bottom_at": "near k = (0.33, 0.33, 0.28)", "least_direct_gap_eV": 4.02, "least_direct_gap_at": "near k = (0.33, 0.33, 0.33)", "band_gap_with_spin_orbit_eV": 3.77, "valence_top_with_spin_orbit_at": "near k = (0.13, 0.12, 0.5)", "least_direct_gap_with_spin_orbit_eV": 3.85}, "ground_state": {"method": "r²SCAN+rVV10", "program": "dft", "energy_above_hull_meV_per_atom": 82, "band_gap_eV": 3.36, "magnetic_order": "none"}, "run_times": {"this_property": ["HSE06 single point with band energies, 2 runs (9 atoms, bands at 7 k-points): 26 s (12 k-points) and 52 s (3×3×3 k-mesh) on 16 vCPUs (Intel Xeon).", "r²SCAN+SOC single point with band energies (9 atoms, 3×3×3 k-mesh, with a search for the band edges over many further k-points): 10 s on 16 vCPUs (Intel Xeon).", "HSE06+SOC single point with band energies (9 atoms, 12 k-points, bands at 4 k-points): 3.6 min on 16 vCPUs (Intel Xeon).", "r²SCAN single point, 2 runs (9 atoms): 13 s (48 k-points) and 17 s (150 k-points) on 4 vCPUs (Intel Xeon).", "r²SCAN single point with band energies, 3 runs (9 atoms, 48 k-points): from 15 s (bands at 18 k-points) to 24 s (bands at 40 k-points) on 4 vCPUs (Intel Xeon), summing to 55 s.", "Together these used 88 vCPU-minutes."]}}